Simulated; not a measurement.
{"formula": "SrCu6Al", "space_group": "Immm", "property": "relaxed structure and formation energy", "method": {"name": "r²SCAN", "program": "dft", "known_error": "On alloys and other crystals with few anions or none in our tests, it missed measured formation enthalpies by 0.05 eV per atom and volumes by 1.5% on average. Its competing phases and elements may have used any of our builds. Put on one zero, their energies agreed within 0.13 meV per atom in nine of ten, but about one magnetic run in fifty ended in another state."}, "notes": ["A learned potential took the relaxation's first steps, and DFT finished it. No distortion of lower symmetry was looked for, except any that an order of spins or orbitals brings, so the crystal may be unstable against one.", "The hull is built from a list of measured and predicted phases of these elements, in the same method. Most of those were relaxed by a learned potential and then loosely by DFT, which in a few left the potential's cell as it was.", "In our tests the cohesive energies of 22 transition metals missed by 0.4 eV per atom on average, and a compound carries its elements' errors in proportion.", "The states at the Fermi level are averaged over about 0.1 eV.", "A label such as Cu1 counts that element's sites, in the structure's order.", "The formation energy is relative to fcc Sr (ferromagnetic in r²SCAN, unlike the real metal; the moments lower that metal by about 8 meV per Sr atom), fcc Cu and fcc Al.", "Our list of phases has no other structure of this formula, so none was compared."], "values": {"formation_energy_eV_per_atom": -0.071, "energy_above_hull_meV_per_atom": 68, "cohesive_energy_eV_per_atom": 3.66, "band_gap_eV": 0.0, "states_at_fermi_level_per_eV_per_atom": 0.37, "unenhanced_sommerfeld_coefficient_mJ_per_K2_per_mol_of_atoms": 0.88, "density_g_per_cm3": 6.31, "volume_Å3_per_atom": 16.31, "magnetic_order": "none", "dimensions_of_bonding": 3, "is_polar": false, "nearest_neighbours_Å": {"Cu–Cu": 2.4, "Cu–Al": 2.44, "Sr–Cu": 3.25}, "neighbours": {"Sr": "16 Cu (4 at 3.25, 4 at 3.40 and 8 at 3.43 Å), 4 Al at 3.62 Å and 2 Sr at 4.21 Å", "Cu1": "7 Cu (2 at 2.47, 4 at 2.54 and 1 at 2.76 Å), 2 Al at 2.52 Å and 2 Sr at 3.25 Å", "Cu2": "6 Cu at 2.40 to 2.54 Å, 1 Al at 2.44 Å and 3 Sr (1 at 3.40 and 2 at 3.43 Å) [1 more Cu at 3.41 Å]", "Al": "8 Cu (4 at 2.44 and 4 at 2.52 Å) and 4 Sr at 3.62 Å [icosahedron]"}, "lowest_mixture_of_other_formulas": [{"formula": "SrCu13", "space_group": "Fm-3c", "share_of_atoms": 0.525, "formation_energy_eV_per_atom": -0.031, "structure_is_by_analogy": true}, {"formula": "SrCu2Al", "space_group": "R-3m", "share_of_atoms": 0.3, "formation_energy_eV_per_atom": -0.258, "structure_is_by_analogy": true}, {"formula": "SrCu9Al4", "space_group": "I4/mcm", "share_of_atoms": 0.175, "formation_energy_eV_per_atom": -0.254, "structure_is_from": "Alexandria"}], "energy_above_that_mixture_meV_per_atom": 68}, "structure": {"cell": {"a": 4.206, "b": 5.882, "c": 10.546}, "sites": [["Sr", "2a", 0, 0, 0], ["Cu", "4j", 0.5, 0, 0.369], ["Cu", "8l", 0, 0.2105, 0.3007], ["Al", "2c", 0.5, 0.5, 0]], "relaxed_in": "r²SCAN", "before_relaxation": {"source": "a calculated one from the Alexandria database", "space_group": "Immm", "cell": {"a": 4.249, "b": 5.672, "c": 10.943}, "sites": [["Sr", "2a", 0, 0, 0], ["Cu", "4j", 0.5, 0, 0.3737], ["Cu", "8l", 0, 0.2264, 0.3057], ["Al", "2c", 0.5, 0.5, 0]]}}, "notes_on_the_results": {"notes": ["No lower state came from starting with parallel spins."]}, "run_times": {"relaxation_and_ground_state": ["The learned potential PET-MAD, first guess at the structure, which DFT may not use (8 atoms): 10 s on 4 vCPUs (AMD EPYC).", "r²SCAN single point, 5 runs (8 atoms): from 8 s (240 k-points, spin-polarised, light settings) to 15 s (768 k-points) on 4 vCPUs (Intel Xeon), summing to 56 s.", "r²SCAN relaxation, 2 runs (8 atoms): 15 s (768 k-points, 5 steps) and 17 s (320 k-points, 7 steps) on 16 vCPUs.", "r²SCAN single point with band energies (8 atoms, 432 k-points, bands at 323 k-points): 9 s on 16 vCPUs (AMD EPYC).", "Together these used 15 vCPU-minutes."]}}